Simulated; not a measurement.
{"property": "binding of a point defect to a dislocation", "host": "SiC", "host_structure": "zinc-blende", "dislocation": "90° Shockley partial", "burgers_vector": "1/6⟨112⟩, 1.78 Å long", "line": "⟨110⟩", "glide_plane": "{111}", "core": "C core", "form": "glide set, with the double-period reconstruction", "defect": "Fe in place of Si", "series": ["Substitutes for Si, and its vacancy, at the 90° Shockley partial (C core; double period) in 3C-SiC, by defect", "Fe in place of Si at the dislocations of 3C-SiC, by dislocation"], "definition": "The defect's energy in the perfect crystal less that at its best place found at the core, each over the same cell without it, so that a positive value means attraction. The defect is defined by the atoms added and removed, and may take any shape. The main value has the Fermi level at the middle of each method's own gap, and on each side the charge that HSE06 makes stable there, among those found. The cores' own bands keep their filling.", "cell": "A periodic cell of 576 atoms, 12.3 Å long along the line, has two straight dislocations of opposite sign, joined by a ribbon of intrinsic stacking fault. Each lies 15 Å from the nearest other, and the cell was strained to cancel its mean stress, except along the line. The two cores are chemically unlike. One dislocation takes the defect.", "method": "Plane-wave PAW DFT in our DFT code, at 0 K, with no vibrations or spin–orbit coupling. Every run has a cutoff of 330 eV (the middle of its fade, and below the program's default for many elements) and Gaussian smearing of 0.01 eV. r²SCAN relaxed the structures, at its own lattice. The values in HSE06 and a dielectric-dependent r²SCAN hybrid (15.3% exact exchange, which is 1/ε∞ in r²SCAN) are single points on those. Each supercell's energy follows our DFT code's search for lower electronic states, magnetic ones included. The reference is a perfect supercell of 576 atoms with the same length along the line. Forces are under 0.02 eV/Å, at the k-point (¼, ¼, ¼). Charged cells have Kumagai and Oba's correction, with r²SCAN's static permittivity (a mean of 9.8), and the two cells are aligned by the potential at the atoms farthest from the cores. A charge counts only where our own test finds its carriers bound to the defect, and not spread through the cell or along a core. A carrier that only a hybrid's own relaxation would trap is missed.", "search": "At the core the learned potential PET-OMat made 65 relaxations, from unlike sites and from random leaps. At each charge of the main search another learned potential relaxed 45 starts. DFT relaxed 16 structures: the lowest of those and some sites picked for their strain or bonding, and at other charges its own lowest and some with a bond opened. The perfect crystal was searched likewise, with 5 in DFT.", "known_errors": "This kind of calculation missed its small check against measurements. In Si, r²SCAN binds neutral O 44% and neutral B 90% more strongly than measured, and neutral Au 53% more weakly, though measurements average over sites. A weaker check of sites, mostly against images of nitride alloys, passed with 9 of 10: in eight cases in GaN, AlN and diamond (four from one experiment) r²SCAN puts the solute on the observed side of the core, as its size alone would, and in GaN it picks the dislocation that gathers more Al, but not the one that gathers more Mg. Binding energies in other hosts, and the charge levels, are unchecked. In 15 repeats, a cell with 1.8 times the atoms changed r²SCAN's binding by 0.025 eV (3%) on average, and by up to 0.08 eV (20%) for a charged dopant in GaAs. In 5, a longer line changed it by 0.016 eV (1%) on average. In 29 random cases, two searches from different seeds, one twice as wide and neither with exchanges of atoms, gave main values within 0.05 eV in 25. For a vacancy and an interstitial in SiC they differed by 0.6 and 0.7 eV (19 and 66%). In 6 cases the energy at some charge differed by over 0.1 eV, so the other charges and the levels are less sure. On 67 bindings in 14 semiconductors, r²SCAN in VASP differed by 0.024 eV (2%) on average, and at most by 0.18 eV (43%), for Cu in InP. That leaves out five in which VASP ended in another spin state, and those in which it gave no value. In 58 tests of r²SCAN, PBEsol and RPBE on small cells, these settings gave forces within 0.5% of those at 600 eV with the default cores.", "charge": {"at_the_core": 0, "in_the_perfect_crystal": -1}, "binding_energy_eV": {"r²SCAN": 1.39, "HSE06": 1.26, "dielectric-dependent r²SCAN hybrid": 1.2}, "by_charge": {"+2": {"r²SCAN at the core": "leaves holes in a band", "r²SCAN in the perfect crystal": "4 C at 1.88–1.89 Å, 2.0 μB"}, "+1": {"r²SCAN at the core": "4 C at 1.91–2.03 Å, 3.0 μB, but not stable while the clean core is neutral, so the core itself may hold these carriers", "r²SCAN in the perfect crystal": "4 C at 1.88–1.89 Å, 1.0 μB"}, "0": {"r²SCAN at the core": "4 C at 1.92–2.11 Å, 4.0 μB", "r²SCAN in the perfect crystal": "4 C at 1.97 Å, 4.0 μB", "binding_eV": {"HSE06": 1.41}}, "−1": {"r²SCAN at the core": "4 C at 1.92–2.11 Å, 3.0 μB", "r²SCAN in the perfect crystal": "4 C at 2.00 Å, 5.0 μB", "binding_eV": {"r²SCAN": 0.85, "HSE06": 0.74}}, "−2": {"r²SCAN at the core": "4 C at 1.79–2.20 Å, 2.0 μB, but not stable while the clean core is neutral, so the core itself may hold these carriers", "r²SCAN in the perfect crystal": "leaves electrons in a band"}}, "charge_levels": {"about": "Transitions between the charges that count, in eV above the perfect crystal's valence edge, so with no shallow, hydrogen-like ones. HSE06 has only the charges that r²SCAN makes stable in or near its gap, at the core or in the crystal. The core's are given only within the window in which the clean core stays neutral, as judged by the clean array's bands and by opening a bond to trap two carriers.", "HSE06": {"crystal's_gap": 2.23, "in_the_perfect_crystal": {"+2/+1": 0.12, "+1/0": 0.57, "0/−1": 0.97}, "window": [0.55, 2.23], "at_the_core": {"0/−1": 1.64}, "binding_eV_with_the_Fermi_level_at_the_window's_ends": [1.39, 0.74]}}, "by_place": {"about": "r²SCAN's binding at each unlike place that it relaxed, with the charge 0 there and in the perfect crystal.", "columns": ["x from the core's middle (Å)", "y", "the clean site's volume (% over the crystal's)", "nearest atoms", "binding (eV)"], "rows": [[-0.4, 0.6, 5.1, "4 C at 1.92–2.11 Å"], [0.6, 0.6, 4.4, "4 C at 1.91–2.05 Å"], [3.0, 0.6, 6.8, "4 C at 1.90–2.08 Å"], [0.1, -1.9, -1.2, "4 C at 1.92–2.01 Å"], [-8.8, -6.9, 0.2, "4 C at 1.96–1.97 Å", 0.04, "between the dislocations"], [-1.7, -4.5, -4.6, "4 C at 1.89–1.95 Å"]]}, "structures_in_r²SCAN": {"about": "Of the main states. Atoms are given in Å from the guest, with z along the line, and at the core y normal to {111}. The crystal's nearest neighbours are 1.89 Å apart. A Löwdin charge depends on its basis, and suits only a comparison of the two places.", "clean_core": {"period_ang": 6.16, "in_6.16_ang_of_line": {"rings_of_3_4_5_or_7_atoms": {"5": 4, "7": 8}, "atoms_without_their_four_usual_neighbours": {"C bonded to 1 C and 3 Si": 4}}, "shortest_and_longest_bonds_ang": {"Si–C": [1.82, 2.01], "C–C": [1.68, 1.69]}, "least_and_greatest_bond_angle_deg": [92, 136]}, "at_the_core": {"ang_from_the_core's_middle": 0.7, "side": "away from the extra half-plane (stretched)", "clean_site's_Voronoi_volume_percent_over_the_crystal's": 5.1, "clean_site's_neighbours": {"C": 4}, "electron's_potential_energy_at_the_clean_site_over_the_far_atoms'_eV": -0.18, "nearest_atoms": "4 C at 1.92–2.11 Å", "ang_off_its_site": 0.11, "host_atoms_that_moved_over_0.3_bonds": 0, "Lowdin_charge_e": 1.3, "moment_added_to_the_cell_muB": 4.0, "guest's_Hirshfeld_moment_muB": 3.2, "atoms": ["Fe 0.00 0.00 0.00", "C 1.06 -0.71 -1.43", "C -1.82 -0.69 -0.43", "C 0.47 1.96 -0.31", "C -0.24 -0.77 1.95", "C 2.51 -0.70 -0.63", "Si -0.44 2.52 1.23", "Si -2.62 0.02 1.10", "Si 0.32 -2.55 1.35", "Si 0.49 -2.54 -1.77", "C -1.74 -0.74 2.53", "Si -0.43 2.54 -1.87", "Si -2.45 0.02 -2.03", "Si 0.97 0.04 3.06", "C -2.32 1.92 1.16", "Si -2.09 -2.54 -0.38", "Si 0.99 0.06 -3.20"]}, "in_the_perfect_crystal": {"nearest_atoms": "4 C at 2.00 Å", "ang_off_its_site": 0.0, "host_atoms_that_moved_over_0.3_bonds": 0, "Lowdin_charge_e": 1.36, "moment_added_to_the_cell_muB": 5.0, "guest's_Hirshfeld_moment_muB": 3.64, "charge_correction_eV": 0.09, "atoms": ["Fe 0.00 0.00 0.00", "C 0.94 -0.67 -1.63", "C 0.94 -0.67 1.63", "C -1.89 -0.67 0.00", "C 0.00 2.00 0.00", "Si 0.01 -0.01 3.08", "Si 0.01 -0.01 -3.08", "Si -1.79 -2.51 0.00", "Si -2.67 -0.01 -1.53", "Si -2.67 -0.01 1.53", "Si -0.88 2.52 1.53", "Si -0.88 2.52 -1.53", "Si 1.77 2.52 0.00", "Si 0.90 -2.51 1.55", "Si 0.90 -2.51 -1.55", "Si 2.67 -0.01 -1.55", "Si 2.67 -0.01 1.55"]}}, "run_times": ["r²SCAN relaxation of the host alone in the dipole's cell, with a search for lower electronic states, in our DFT code (576 atoms): 19 s on one H100.", "a search of a defect's sites and shapes, with the learned potential PET-OMat, 2 runs (576 atoms): 178 to 244 s each on 16 vCPUs (AMD EPYC, Intel Xeon).", "r²SCAN relaxation of the defect in the dipole's cell, with a search for lower electronic states, in our DFT code, 16 runs (576 atoms): 33 to 102 s each on one H100.", "relaxations with a learned potential, and not DFT, 10 runs (576 atoms): 5 to 10 s each on one shared H100.", "r²SCAN relaxation of the host after the guest has left, in the dipole's cell, with a search for lower electronic states, in our DFT code (576 atoms): 19 s on one H100.", "HSE06 single point of the defect in the dipole's cell, with a search for lower electronic states, in our DFT code, 3 runs (576 atoms): 73 to 109 s each on one H100.", "HSE06 single point of the host alone in the dipole's cell, with a search for lower electronic states, in our DFT code (576 atoms): 29 s on one H100.", "r²SCAN relaxation of carriers that the clean core traps, in the dipole's cell, with a search for lower electronic states, in our DFT code, 2 runs (576 atoms): 24 to 63 s each on one H100.", "dielectric-dependent r²SCAN hybrid single point of the defect in the dipole's cell, with a search for lower electronic states, in our DFT code (576 atoms): 92 s on one H100.", "dielectric-dependent r²SCAN hybrid single point of the host alone in the dipole's cell, with a search for lower electronic states, in our DFT code (576 atoms): 43 s on one H100.", "r²SCAN relaxation of the host alone in the perfect supercell, with a search for lower electronic states, in our DFT code (576 atoms): 245 s on 16 vCPUs (AMD EPYC).", "r²SCAN relaxation of the defect in the perfect supercell, with a search for lower electronic states, in our DFT code, 5 runs (576 atoms): 29 to 78 s each on one H100.", "HSE06 single point of the defect in the perfect supercell, with a search for lower electronic states, in our DFT code, 4 runs (576 atoms): 55 to 153 s each on one H100.", "HSE06 single point of the host alone in the perfect supercell, with a search for lower electronic states, in our DFT code (576 atoms): 29 s on one H200.", "dielectric-dependent r²SCAN hybrid single point of the defect in the perfect supercell, with a search for lower electronic states, in our DFT code (576 atoms): 94 s on one H100.", "dielectric-dependent r²SCAN hybrid single point of the host alone in the perfect supercell, with a search for lower electronic states, in our DFT code (576 atoms): 36 s on one H200."]}